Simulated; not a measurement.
{"formula": "Na2S", "space_group": "Fm-3m", "property": "point defect", "of": {"defect": "Cl on S's site"}, "method": {"name": "HSE06 supercell at one k-point, with the atoms held where r²SCAN left them after a search in PBEsol, and corrected for its size", "program": "VASP 6.6.1, with our DFT code for the band gap and the permittivities, and pydefect 0.10.1 for the correction"}, "notes": ["Charges from +1 to −1 were calculated, in a supercell of 48 atoms whose images lie 11.3 Å apart. There, at one mean-value k-point, away from Γ, VASP relaxed nine defect structures with PBEsol, and then, with r²SCAN, the best at each charge that the defect held. A relaxation stops, often at its first step in the second functional, once it is predicted to gain under 4 meV more in the first or 8 meV in the second, and that gain is counted. One that runs out of steps may have up to 50 meV left. The size correction (after Kumagai and Oba) uses a static permittivity of 6.2.", "Only the nearest neighbours are listed, so longer bonds may be left out.", "The remaining notes are on the crystal's structure and ground state.", "The gap in r²SCAN is typically 20 to 30% too narrow, by our tests."], "caution": "Some of these results are doubtful; see the notes after them.", "values": {"host_band_gap_eV": 3.53, "stable_charges": [1, 0], "transition_levels": [{"charges": "+1/0", "above_valence_band_eV": 3.42, "below_conduction_band_eV": 0.11, "kind": "shallow donor"}]}, "structure": {"cell": {"a": 6.509}, "sites": [["Na", "8c", 0.25, 0.25, 0.25], ["S", "4a", 0, 0, 0]], "relaxed_in": "r²SCAN", "starting_structure": "a measured one from the Crystallography Open Database"}, "ground_state": {"method": "r²SCAN", "program": "our DFT code", "energy_above_hull_meV_per_atom": 0, "magnetic_order": "none"}, "notes_on_the_results": {"notes": ["VASP then ran HSE06 on two of the defect's structures and on the perfect cell, with the atoms held. Those are the states that were stable in r²SCAN or might become so, and the hybrid hasn't tested any other charge. The valence-band top is the perfect cell's highest level, moved by r²SCAN's step from its k-point to the true top, and the gap of 3.5 eV is HSE06's by our DFT code.", "As the Fermi level rises through the gap, the defect's charge goes from +1 to 0. (+1/0) is shallow: no deeper state of its electron was found, and a hydrogen-like model with a calculated band mass of 0.32 free-electron masses binds it by roughly 0.11 eV. No negative state was found to be stable in the gap.", "Counting from the valence-band top, the study from r²SCAN's energies, in the same gap, has (+1/0) shallow, about 0.11 eV from the conduction-band bottom by a hydrogen-like model.", "At a charge of +1, it has 8 Na at 2.96 to 2.99 Å, where S had 8 Na at 2.82 Å.", "In HSE06 some of the charge is in a band at a charge of 0, so that state is left out.", "At a charge of −1 the extra electrons spread widely from each of the search's usual starting structures that settled in PBEsol, whose conduction band lies too low. So three distorted starting structures were relaxed again at a k-point where that band lies 0.99 eV higher. None gave a settled structure with those electrons localised in the gap. A DX centre isn't ruled out.", "These further numbers aren't settled. A state at a charge of 0 isn't counted, since some of the charge is in a band. If it is counted, then by HSE06's own states, at +1 and 0, (+1/0) lies 0.02 eV below the conduction-band bottom. The energy of so spread an electron depends on the cell. At its one k-point, the perfect crystal's lowest empty level lies 0.56 eV above the conduction-band bottom, and the electron gains up to 0.12 eV by exchange with itself.", "A shallow level's depth isn't the hybrid's own, since the model takes its mass and permittivity from the study in r²SCAN. HSE06 often makes so wide a gap too narrow, by a few tenths of an eV or, in the widest, by over 2 eV, so levels may lie further from one edge or both than is given, and one just inside the true gap may be missed.", "The remaining notes are on the crystal's structure and ground state.", "Learned potentials relaxed some other structures of this formula and put them higher, and DFT didn't calculate them, so one may still be lower."], "on_the_method": {"known_error": "Twenty donors' levels were 0.13 eV from measured ones on average, but the eight deeper than 0.1 eV were 0.3 off and the worst 1.2."}}, "run_times": {"this_property": ["Our DFT code, r²SCAN single point (3 atoms, 5×5×5 k-mesh): 5 s on 4 vCPUs (AMD EPYC).", "Our DFT code, HSE06 single point with band energies (3 atoms, 4×4×4 k-mesh, bands at 1 k-point): 8 s on 16 vCPUs (AMD EPYC).", "Our DFT code, r²SCAN single point with band energies (3 atoms, 7×7×7 k-mesh, bands at 4 k-points): 5 s on 4 vCPUs (AMD EPYC).", "Our DFT code, r²SCAN DFPT Γ-point phonons, permittivity and Born charges with their ground state (3 atoms, 5×5×5 k-mesh, further k-points of its own for the field's response): 16 s on 4 vCPUs (Intel Xeon).", "pydefect, finite-size charge corrections, 9 runs: 2 to 4 s each on 4 vCPUs, summing to 31 s.", "Its runs, timed or not, include those on the perfect crystal, and the semilocal search for the defect's structures."]}}